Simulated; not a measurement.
{"formula": "Ge4TeSe3", "space_group": "R3m", "property": "a calculation that gave no result", "of": {"calculation": "a search for hops in a learned potential", "settings": {"ion": "Ge", "by": "interstitial"}}, "method": {"name": "a search for hops in a learned potential, for the crystal as relaxed in r²SCAN+rVV10", "program": "UPET 0.3.1, and the DFT code"}, "notes": ["The remaining notes are on the crystal's structure and ground state.", "The ground state's two gaps alone don't show whether spin–orbit coupling has inverted the bands.", "With spin–orbit coupling a gap in r²SCAN+rVV10 is usually too narrow, unless the bands are inverted, so it needn't be nearer the real one than the gap without."], "caution": "Some of these results are doubtful; see the notes after them.", "structure": {"cell": {"a": 7.955, "c": 10.702}, "sites": [["Ge", "3a", 0, 0, 0], ["Ge", "9b", 0.1599, 0.8401, 0.3338], ["Te", "3a", 0, 0, 0.5296], ["Se", "9b", 0.1672, 0.8328, 0.8763]], "relaxed_in": "r²SCAN+rVV10", "starting_structure": "an ordered model of a disordered alloy, made by putting other elements into a structure from the Materials Project or the Crystallography Open Database and relaxing it with the learned potential PET-OMat"}, "ground_state": {"method": "r²SCAN+rVV10", "program": "dft", "energy_above_hull_meV_per_atom": 65, "magnetic_order": "none"}, "notes_on_the_results": {"notes": ["No barrier is given for interstitial Ge, since the search in the learned potential failed to reach the saddle of a hop that may decide the barrier, and a second search, in PET-OMat, gave no sound path either. So DFT had no sound path to calculate. The search ran in the learned potential PET-MAD, in a supercell of 64 atoms that repeats every 11.6 Å, with the crystal's lattice held. The interstitial and its saddles were then relaxed again in a cell of 256 atoms (19.7 Å), whose energies are given. The potential has no notion of charge. The interstitial can rest in several forms. Form A is a pair of Ge atoms 2.48 Å apart that share one Ge1 site. Form B, which is 0.02 eV lower, is at (0.16, 0.33, 0.01), with 1 Se at 2.45 Å and 1 Te at 3.20 Å. Form C, which is 0.75 eV higher, is at (0.33, 0.67, 0.99), with 1 Te at 2.77 Å, 3 Se at 3.13 Å and 3 Ge at 2.64 Å. Form D, which is 0.14 eV higher, is at (0.33, 0.67, 0.40), with 1 Te at 2.77 Å, 3 Se at 3.01 to 3.07 Å and 3 Ge at 2.63 to 2.68 Å. Energies are counted from the interstitial's lowest form. The interstitial's lowest hops are one from form A to form D, in which 2 atoms move together, by 4.00 and 0.98 Å, with its saddle at 0.40 eV; one from form B to form A, in which 2 atoms move together, by 2.14 and 1.97 Å, at 0.51 eV (0.66 in the smaller cell); one from form B to form D, in which 2 atoms move together, by 2.48 and 2.27 Å, at 1.04 eV (0.68 in the smaller cell). Of 35 candidate hops, 3 were followed to a saddle. As the potential relaxes them, without DFT, the hops that it followed to a saddle cross the crystal in all three directions at 1.04 eV, which is at best an upper limit. That figure doesn't count as a value. Halfway along, and roughly relaxed by the potential in the smaller cell, one hop whose saddle wasn't reached lies at 0.20 eV. The search broke down there, so that is no result. Its band had its highest image at 18.50 eV when given up, which is no result either. The search was then repeated with PET-OMat as the potential. As the potential relaxes them, without DFT, the hops that it followed to a saddle cross the crystal in the ab plane at 0.28 eV, which is at best an upper limit. That figure doesn't count as a value. Halfway along, and roughly relaxed by the potential in the smaller cell, one hop whose saddle wasn't reached lies at 0.31 eV. The search broke down there, so that is no result. Its band had its highest image at 5.30 eV when given up, which is no result either. Every barrier, place, length and energy here, but the perfect crystal's, comes from structures that the learned potential relaxed and DFT didn't. Fixed settings of the search for hops, unless a run says otherwise: BFGS relaxes the defect's forms to 0.015 eV/Å or for 150 steps, whichever comes first. A band starts with 5 to 9 images between its ends, and has springs of 1 eV/Å² and the improved tangent. FIRE moves it to 0.3 eV/Å or for 25 steps, and then, with its top image climbing and looser limits for the others, to 0.04 eV/Å or for 80 steps. A band that passes a resting place is split there. A top image that hasn't settled is then moved on its own, by BFGS. A hop is given up if its ends relax to other places, if over 0.12 eV/Å is left on its top image, or if an atom jumps over 2.2 Å between images. In a larger cell BFGS relaxes each form and saddle to 0.01 eV/Å or for 110 steps, with a saddle kept from moving along its band. Any band still running 120 minutes into the search is stopped, and so is any relaxation at 180 minutes. Within one search, any second potential only recalculates the energies, with no atom moved, and its figures aren't given here.", "In hindsight, the atoms don't move in step in the hop whose moves are 2.48 and 2.27 Å, though they're said to move together. At the top of its path, at least one of them has under a third of the fastest one's pace, for the length of its move.", "The remaining notes are on the crystal's structure and ground state.", "In r²SCAN+rVV10, a gap as narrow as this crystal's is often half the real one, or less."]}, "run_times": {"this_calculation": ["The learned potential PET-MAD, relaxations and nudged elastic bands for an interstitial's hops (65 atoms, at least 3 paths, minima and saddles relaxed again with 257 atoms): 59 min on 16 vCPUs (AMD EPYC).", "The learned potential PET-OMat, relaxations and nudged elastic bands for an interstitial's hops (65 atoms, at least 19 paths, minima and saddles relaxed again with 257 atoms): 44 min on 16 vCPUs (AMD EPYC).", "Together these used 27 vCPU-hours."]}}